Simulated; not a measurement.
{"formula": "YAg5Te4", "space_group": "Immm", "property": "refractive index and optical absorption", "method": {"name": "r²SCAN+rVV10 by independent particles, moved to HSE06's gap, without excitons, local fields, phonons or spin–orbit coupling", "program": "dft", "known_error": "In our tests on 54 crystals with direct gaps over 1.2 eV, it missed the refractive index measured below the gap by 3% on average, while Abbe numbers were about a quarter too high, and absorption near the edge was often only half the measured."}, "notes": ["The onsets share the error of HSE06's gap. In our tests on 80 compounds of Cu or Ag, HSE06 missed the measured gap by 0.35 eV on average, and was usually too narrow.", "The remaining notes are on the crystal's structure and ground state.", "r²SCAN+rVV10 puts Cu's and Ag's filled d levels too high, so such a compound's gap is typically 0.6 to 1.1 eV too narrow, and can close."], "caution": "Some of these results are doubtful; see the notes after them.", "values": {"refractive_index_at_long_wavelengths": 3.26, "electronic_permittivity": 10.6, "refractive_index_at_589_nm": 3.63, "refractive_index_at_589_nm_by_polarisation": {"along a": 3.28, "along b": 3.97, "along c": 3.63}, "birefringence_at_long_wavelengths": 0.353, "birefringence_at_589_nm": 0.694, "abbe_number": null, "onset_of_direct_absorption_at_1_per_μm_eV": 0.78, "onset_above_band_gap_eV": 0.05, "onset_of_direct_absorption_at_10_per_μm_eV": 1.99, "direct_absorption_at_589_nm_per_μm": 10, "efficiency_of_an_ideal_solar_cell_0.5_μm_thick_by_direct_absorption_percent": 22.0}, "structure": {"cell": {"a": 4.428, "b": 8.355, "c": 14.779}, "sites": [["Ag", "2a", 0, 0, 0], ["Ag", "8l", 0, 0.2164, 0.3124], ["Y", "2d", 0.5, 0, 0.5], ["Te", "4h", 0, 0.2666, 0.5], ["Te", "4j", 0.5, 0, 0.2886]], "relaxed_in": "r²SCAN+rVV10", "starting_structure": "a calculated one from the Alexandria database"}, "ground_state": {"method": "r²SCAN+rVV10", "program": "dft", "energy_above_hull_meV_per_atom": 90, "magnetic_order": "none"}, "notes_on_the_results": {"notes": ["Every transition is moved up by 0.41 eV, which makes the least direct gap 0.73 eV, as in HSE06. That is also its band gap.", "The transition across r²SCAN+rVV10's least direct gap, at Γ, is allowed: its Kane energy 2|p|²/m is 2.72 eV, as a mean over polarisations (8.2 along a, 0.00 along b and 0.00 along c).", "Some polarisation reaches 1 per μm at 0.73 eV, and at 1.31 eV all of them do, a spread of 0.58 eV. By axis, it is first reached at 0.73 eV along a, 1.29 eV along b and 1.31 eV along c.", "Up to 8 eV, the mean ε₂, smoothed by 0.1 eV, has peaks of 12 at 2.8 eV and 13 at 4.1 eV.", "Light of 589 nm lies above the direct gap, so the index there is the real part of a complex one, which we haven't tested and which can change fast with the wavelength. The mean index rises by 0.5761 from 656 to 486 nm, for an Abbe number of 4.6, which doesn't count, since the crystal absorbs at or near those wavelengths.", "Sunlight (AM1.5G) offers 59.2 mA/cm² above the band gap of 0.73 eV, of which a film 500 nm thick on a mirror, with no reflection at its front, absorbs 53.6. With only the radiative loss of a perfect absorber with that gap, a film's efficiency would be 22.0%. That is as uncertain as the absorption near the edge.", "The shift exceeds the gap that it corrects, so the strength of the absorption near the edge is uncertain. If p, d or f levels of Te form a band edge, spin–orbit coupling mixes them, which can shrink the spread between polarisations.", "Spin–orbit coupling, which is left out, narrows the least direct gap by 0.11 eV, and may move the onsets by as much."]}, "run_times": {"this_property": ["HSE06 single point with band energies (10 atoms, 72 k-points, bands at 1 k-point): 32 s on 16 vCPUs (AMD EPYC).", "HSE06 single point (10 atoms, 72 k-points): 25 s on 16 vCPUs (AMD EPYC).", "r²SCAN+rVV10 single point with independent-particle optics (10 atoms, 135 k-points, 140 bands, k·p interpolation between the k-points): 91 s on 4 vCPUs (AMD EPYC).", "r²SCAN+rVV10 single point with independent-particle optics (10 atoms, 135 k-points, 1 k-point for the optics, 19 empty bands): 37 s on 4 vCPUs (AMD EPYC).", "Together these used 24 vCPU-minutes."]}}